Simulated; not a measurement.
{"formula": "BaLaIO6", "space_group": "P312", "property": "relaxed structure and formation energy", "method": {"name": "r²SCAN", "program": "dft", "known_error": "On oxides and halides in our tests, it missed measured formation enthalpies by 0.07 eV per atom and volumes by 1% on average. Its competing phases and elements may have used any of our builds. Put on one zero, their energies agreed within 0.13 meV per atom in nine of ten, but about one magnetic run in fifty ended in another state."}, "notes": ["A learned potential took the relaxation's first steps, and DFT finished it. No distortion of lower symmetry was looked for, except any that an order of spins or orbitals brings, so the crystal may be unstable against one.", "The values with spin–orbit coupling rest on a further run, with no atom moved. All the others leave it out.", "The hull is built from a list of measured and predicted phases of these elements, in the same method. Most of those were relaxed by a learned potential and then loosely by DFT, which in a few left the potential's cell as it was.", "Our list of phases has no other structure of this formula, so none was compared.", "The gap in r²SCAN is typically 20 to 30% too narrow, by our tests."], "structure": {"cell": {"a": 5.872, "c": 5.379}, "sites": [["Ba", "1a", 0, 0, 0], ["La", "1d", "1/3", "2/3", 0.5], ["I", "1f", "2/3", "1/3", 0.5], ["O", "6l", 0.4054, 0.0649, 0.6996]], "relaxed_in": "r²SCAN", "before_relaxation": {"source": "a calculated one from the Alexandria database", "space_group": "P312", "cell": {"a": 5.906, "c": 5.482}, "sites": [["Ba", "1a", 0, 0, 0], ["La", "1d", "1/3", "2/3", 0.5], ["I", "1f", "2/3", "1/3", 0.5], ["O", "6l", 0.4044, 0.062, 0.6983]]}}, "values": {"formation_energy_eV_per_atom": -1.991, "energy_above_hull_meV_per_atom": 93, "cohesive_energy_eV_per_atom": 4.69, "band_gap_eV": 2.8, "gap_is_direct": true, "least_direct_gap_eV": 2.8, "density_g_per_cm3": 5.16, "volume_Å3_per_atom": 17.85, "magnetic_order": "none", "formation_energy_with_spin_orbit_eV_per_atom": -1.981, "band_gap_with_spin_orbit_eV": 2.8, "least_direct_gap_with_spin_orbit_eV": 2.8, "dimensions_of_bonding": 3, "is_polar": false, "nearest_neighbours_Å": {"I–O": 1.89, "La–O": 2.41, "Ba–O": 2.74}, "neighbours": {"Ba": "6 O at 2.74 Å [BaO₆ octahedron, angles 82 to 102°]", "La": "6 O at 2.41 Å", "I": "6 O at 1.89 Å [IO₆ octahedron]", "O": "1 I at 1.89 Å, 1 La at 2.41 Å and 1 Ba at 2.74 Å"}, "lowest_mixture_of_other_formulas": [{"formula": "La3IO8", "space_group": "Cmcm", "share_of_atoms": 0.444, "formation_energy_eV_per_atom": -2.619, "structure_is_by_analogy": true}, {"formula": "Ba5I2O12", "space_group": "Pnma", "share_of_atoms": 0.352, "formation_energy_eV_per_atom": -2.07, "structure_is_from": "the Materials Project"}, {"formula": "Ba(IO3)2", "space_group": "C2/c", "share_of_atoms": 0.167, "formation_energy_eV_per_atom": -1.139, "structure_is_from": "the Materials Project"}, {"formula": "O2", "space_group": "C2/m", "share_of_atoms": 0.037, "formation_energy_eV_per_atom": -0.028, "structure_is_from": "the Materials Project"}], "energy_above_that_mixture_meV_per_atom": 93}, "notes_on_the_results": {"notes": ["Through its 6 O, Ba shares corners with 6 La and 6 I. Through its 6 O, La shares edges with 3 I, and corners with 6 Ba. Through its 6 O, I shares edges with 3 La, and corners with 6 Ba.", "The formation energy is relative to bcc Ba, double hcp La, solid I₂ and O₂ molecules.", "No moments survive from a start with parallel spins.", "The band gap is direct, at Γ."]}, "run_times": {"relaxation_and_ground_state": ["The learned potential PET-MAD, first guess at the structure, which DFT may not use (9 atoms): 14 s on 4 vCPUs (Intel Xeon).", "r²SCAN single point, 3 runs (9 atoms): from 10 s (4×4×4 k-mesh) to 20 s (7×7×7 k-mesh) on 4 vCPUs (Intel Xeon), summing to 48 s.", "r²SCAN relaxation (9 atoms, 80 k-points, 6 steps): 15 s on 4 vCPUs (Intel Xeon).", "r²SCAN single point with band energies, 2 runs (9 atoms, 80 k-points): 11 s (bands at 3 k-points) and 21 s (bands at 66 k-points) on 4 vCPUs (Intel Xeon).", "r²SCAN+SOC single point with band energies (9 atoms, 4×4×4 k-mesh, bands at 7 k-points): 28 s on 4 vCPUs (Intel Xeon).", "Together these used 9.1 vCPU-minutes."]}}